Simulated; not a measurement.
{"formula": "CuAlSe2", "space_group": "I-42d", "property": "relaxed structure and ground state", "method": {"name": "PBEsol", "program": "VASP 6.6.1", "in_general": "The crystal is relaxed with density functional theory in VASP, a plane-wave PAW code, using PBEsol, a GGA functional, with spin. DFT starts from a learned potential's guess (PET-MAD or PET-OMat) where that lies near the starting structure, and from the starting structure too where the guess goes far. A few collinear magnetic orders are tried wherever a moment survives, and the relaxation keeps the starting symmetry unless such an order lowers it. All this is at 0 K, for perfectly ordered crystals, without zero-point energy, spin–orbit coupling, a Hubbard U or long-range dispersion forces. VASP gives the energies, forces and stresses, and our own optimiser moves the atoms and the cell, with the stress corrected for the finite cutoff."}, "structure": {"cell": {"a": 5.561, "c": 11.029}, "sites": [["Cu", "4a", 0, 0, 0], ["Al", "4b", 0, 0, 0.5], ["Se", "8d", 0.2476, 0.25, 0.125]], "relaxed_in": "PBEsol", "starting_structure": "a measured one from the Crystallography Open Database", "before_relaxation": {"space_group": "I-42d", "cell": {"a": 5.617, "c": 10.922}, "sites": [["Cu", "4a", 0, 0, 0], ["Al", "4b", 0, 0, 0.5], ["Se", "8d", 0.26, 0.25, 0.125]]}}, "values": {"volume_Å3_per_atom": 21.31, "density_g_per_cm3": 4.84, "formation_energy_eV_per_atom": -0.6, "band_gap_eV": 0.93, "least_direct_gap_eV": 0.93, "magnetic_order": "none"}, "measured": ["Measured at an unlisted temperature: a = 5.617 Å and c = 10.922 Å (Hahn et al., Zeitschrift für anorganische und allgemeine Chemie 271, 153, 1953; COD 1542202). The relaxed volume is 1.0% smaller. In the measured cell, the relaxed fractional coordinates put every atom within 0.07 Å of its measured place."], "notes_on_the_results": {"notes": ["Relaxed CuAlSe₂: space group I-42d, 8 atoms in the primitive cell, 21.31 Å³ per atom, 4.84 g/cm³", "Neighbours: Cu has 4 Se at 2.39 Å [CuSe₄ tetrahedron]. Al has 4 Se at 2.41 Å [AlSe₄ tetrahedron]. Se has 2 Cu at 2.39 Å and 2 Al at 2.41 Å. The shortest Cu–Cu distance is 3.92 Å, Cu–Al 3.92 Å and Al–Al 3.92 Å.", "Formation energy: −0.600 eV per atom, from fcc Cu (space group Fm-3m), fcc Al (space group Fm-3m) and trigonal Se (space group P3_121).", "Magnetism: no moments survive from a start with parallel spins.", "Band gap (PBEsol): 0.93 eV, direct, at Γ."]}, "run_times": {"this_calculation": ["VASP, PBEsol single point, 3 runs (8 atoms): from 18 s (32 k-points, spin-polarised, light settings) to 20 s (147 k-points) on 16 vCPUs (Intel Xeon), summing to 56 s.", "The learned potential PET-OMat, finite-difference Hessian to precondition DFT's relaxation (8 atoms): 9 s on 4 vCPUs (AMD EPYC).", "VASP, PBEsol relaxation (8 atoms, 75 k-points, 3 steps): 51 s on 16 vCPUs (Intel Xeon).", "VASP, PBEsol single point with band energies (8 atoms, 147 k-points, bands at 93 k-points): 37 s on 16 vCPUs (Intel Xeon).", "Together these used 39 vCPU-minutes."]}}